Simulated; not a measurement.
{"formula": "CoTa2O6", "space_group": "P4_2/mnm", "property": "relaxed structure and ground state", "method": {"name": "r²SCANh", "program": "dft", "in_general": "The crystal is relaxed with density functional theory in a plane-wave PAW code, using r²SCANh, a hybrid of r²SCAN with a tenth of exact exchange, with spin. DFT starts from a learned potential's guess (PET-MAD or PET-OMat) where that lies near the starting structure, and from the starting structure too where the guess goes far. A few collinear magnetic orders are tried wherever a moment survives, and the relaxation keeps the starting symmetry unless such an order lowers it. All this is at 0 K, for perfectly ordered crystals, without zero-point energy, spin–orbit coupling, a Hubbard U or long-range dispersion forces. Here r²SCAN relaxes each crystal first and searches its magnetic orders. r²SCANh then relaxes it again on a coarser k-mesh, and its energy is corrected to the usual mesh by the change that r²SCAN shows between the two. That leaves an error of about 2 meV per atom in an insulator, and up to 20 in a metal. Where both functionals give a crystal no moments and a gap of over 0.15 eV, and r²SCAN shows that the coarser mesh displaces its structure, that is corrected in the same way.", "caveats": ["The hcp Co that was compared keeps the crystal's symmetry. In our tests in HSE06, a state of its d orbitals with lower symmetry lay up to 0.11 eV per atom below that, though still above fcc Co."]}, "notes": ["The hcp Co that was compared keeps the crystal's symmetry. In our tests in HSE06, a state of its d orbitals with lower symmetry lay up to 0.11 eV per atom below that, though still above fcc Co."], "structure": {"cell": {"a": 4.735, "c": 9.129}, "sites": [["Co", "2a", 0, 0, 0], ["Ta", "4e", 0, 0, 0.3309], ["O", "4f", 0.311, 0.311, 0], ["O", "8j", 0.2955, 0.2955, 0.3236]], "relaxed_in": "r²SCANh", "starting_structure": "a measured one from the Crystallography Open Database", "before_relaxation": {"space_group": "P4_2/mnm", "cell": {"a": 4.736, "c": 9.171}, "sites": [["Co", "2a", 0, 0, 0], ["Ta", "4e", 0, 0, 0.3304], ["O", "4f", 0.3109, 0.3109, 0], ["O", "8j", 0.2967, 0.2967, 0.3255]]}}, "values": {"volume_Å3_per_atom": 11.37, "density_g_per_cm3": 8.39, "formation_energy_eV_per_atom": -2.778, "band_gap_eV": 3.33, "least_direct_gap_eV": 3.34, "magnetic_order": "antiferromagnetic", "net_spin_moment_μB_per_formula_unit": 0.0, "largest_atomic_spin_moment_μB": 2.62}, "measured": ["Measured at an unlisted temperature: a = 4.736 Å and c = 9.171 Å (Reimers et al., Journal of Solid State Chemistry 83, 20, 1989; COD 1530640). The relaxed volume is 0.5% smaller. In the measured cell, the relaxed fractional coordinates put every atom within 0.02 Å of its measured place."], "notes_on_the_results": {"notes": ["Relaxed CoTa₂O₆: space group P4_2/mnm, 18 atoms in the primitive cell, 11.37 Å³ per atom, 8.39 g/cm³", "Neighbours: Co has 6 O (2 at 2.08 and 4 at 2.11 Å) [CoO₆ octahedron, angles 81 to 99°]. Ta has 6 O (2 at 1.97, 2 at 1.98 and 2 at 2.00 Å) [TaO₆ octahedron, angles 79 to 97°]. O1 has 2 Ta at 2.00 Å and 1 Co at 2.08 Å. O2 has 2 Ta at 1.97 and 1.98 Å and 1 Co at 2.11 Å. The shortest Co–Ta distance is 3.02 Å and Ta–Ta 3.09 Å.", "Formation energy: −2.778 eV per atom, from ferromagnetic fcc Co (space group Fm-3m; r²SCANh puts this form 136 meV per atom lower than hcp Co), bcc Ta (space group Im-3m) and O₂ molecules.", "Magnetism: antiferromagnetic, with no net moment. Spins are opposed in half of the Co–Co pairs at 4.73 Å and in half at 5.66 Å. The spins form (100) layers 2.4 Å apart, two up and two down. The moments within atomic spheres, whose radii are about 0.4 of each atom's shortest bond and so grow with it, are Co ±2.62, O2 ±0.03 μB. r²SCAN searched the magnetic orders from six collinear starts, and its best with opposed spins was then relaxed in r²SCANh, as were parallel spins. In r²SCANh it lies 2.7 meV per Co below them. In r²SCAN itself, the best order with opposed spins lies 4.2 meV per Co below parallel spins.", "r²SCAN had relaxed the crystal to 11.41 Å³ per atom.", "Band gap (r²SCANh): 3.33 eV, indirect. The least direct gap is 3.34 eV. That is in the zone of the magnetic cell, which is twice as large as the crystal's primitive cell and folds its bands. On this structure r²SCAN's gap is 1.72 eV, and direct."]}, "run_times": {"this_calculation": ["r²SCAN single point, 11 runs: from 5 s (18 atoms, 36 k-points, light settings) to 25 s (36 atoms, 18 k-points, spin-polarised, light settings) on 4 vCPUs (AMD EPYC), summing to 2.2 min.", "r²SCAN single point, 5 runs (36 atoms, spin-polarised): from 7 s (3×3×3 k-mesh, light settings) to 52 s (96 k-points) on 16 vCPUs (AMD EPYC), summing to 1.9 min.", "r²SCAN relaxation (18 atoms, 75 k-points, spin-polarised, 5 steps): 7 s on 16 vCPUs (AMD EPYC).", "r²SCANh single point, 2 runs (spin-polarised): 33 s (18 atoms, 32 k-points) and 76 s (36 atoms, 16 k-points) on 16 vCPUs (AMD EPYC).", "PBEsol+U single point, 4 runs (spin-polarised): from 5 s (18 atoms, 18 k-points) to 20 s (36 atoms, 12 k-points) on 4 vCPUs (AMD EPYC), summing to 47 s.", "PBEsol+U search for the lowest filling of the orbitals, 2 runs (spin-polarised, light settings): 35 s (18 atoms, 18 k-points) and 2.4 min (36 atoms, 12 k-points) on 4 vCPUs (AMD EPYC).", "r²SCANh single point, 2 runs (spin-polarised): 57 s (18 atoms, 32 k-points) and 8.2 min (36 atoms, 16 k-points) on 16 vCPUs (AMD EPYC).", "r²SCANh relaxation, 2 runs (spin-polarised, 5 steps): 65 s (18 atoms, 32 k-points) and 2.8 min (36 atoms, 16 k-points) on 16 vCPUs (AMD EPYC).", "r²SCAN single point with band energies, 3 runs (36 atoms, 90 k-points, spin-polarised): from 41 s (bands at 7 k-points) to 82 s (bands at 55 k-points) on 16 vCPUs (Intel Xeon), summing to 2.9 min.", "r²SCANh single point with band energies (36 atoms, 45 k-points, bands at 6 k-points, spin-polarised): 95 s on 32 vCPUs (AMD EPYC).", "Together these used 6.5 vCPU-hours."]}}